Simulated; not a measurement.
{"formula": "CoSO4·H2O", "space_group": "C2/c", "property": "altermagnetism and spin splitting", "method": {"name": "r²SCAN+U (U = 2.3 eV on Co)", "program": "dft", "known_error": "Its classing of a given order agreed with a second analysis for all 137 antiferromagnets in our tests, so it is as sure as the calculated order and structure."}, "notes": ["The remaining notes are on the crystal's structure and ground state.", "In our tests on oxides, the gap in r²SCAN with a U missed measured ones by 0.5 eV on average, and was about as often too wide as too narrow.", "r²SCAN+U can choose the wrong magnetic order, or give one to a crystal that really has none."], "values": {"is_altermagnet": false, "largest_spin_moment_within_a_sphere_μB": 2.63, "best_other_order_less_best_altermagnet_meV_per_magnetic_atom": -2.4}, "structure": {"cell": {"a": 6.897, "b": 7.704, "c": 7.446, "beta": 116.34}, "sites": [["Co", "4c", 0.25, 0.25, 0], ["H", "8f", 0.0856, 0.0388, 0.7045], ["S", "4e", 0, 0.408, 0.25], ["O", "4e", 0, 0.8866, 0.25], ["O", "8f", 0.0172, 0.2987, 0.0959], ["O", "8f", 0.1962, 0.4798, 0.8428]], "relaxed_in": "r²SCAN+U (U = 2.3 eV on Co)", "starting_structure": "a measured one from the Crystallography Open Database"}, "ground_state": {"method": "r²SCAN+U", "program": "dft", "energy_above_hull_meV_per_atom": 0, "magnetic_order": "antiferromagnetic"}, "notes_on_the_results": {"notes": ["In the calculated order, spins are opposed in all of the Co–Co pairs at 3.79 Å and in all at 5.17 Å. The real crystal's pattern can be another.", "It isn't an altermagnet, since a translation takes one spin's atoms to the other's, which makes the two spins' bands the same at every k-point. Of the orders that were searched, the best altermagnet lies 2.4 meV per Co higher. That compares the best order of each sort on the structure and k-points of the search's rougher runs, and so leaves out what each gains by relaxing."]}}